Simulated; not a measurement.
{"formula": "Cs2InAcBr6", "space_group": "P2_1/c", "property": "relaxed structure and formation energy", "method": {"name": "r²SCAN+rVV10", "program": "dft", "known_error": "On compounds with a large volume per atom in our tests, it missed measured formation enthalpies by 0.06 eV per atom and volumes by 1.7% on average."}, "notes": ["The values with spin–orbit coupling rest on a further run, with no atom moved. All the others leave it out.", "The hull is built from a list of measured and predicted phases of these elements, in the same method. Most of those were relaxed by a learned potential and then loosely by DFT, which in a few left the potential's cell as it was.", "A label such as Br1 counts that element's sites, in the structure's order.", "The formation energy is relative to bcc Cs, fcc In, fcc Ac and solid Br₂.", "Our list of phases has no other structure of this formula, so none was compared.", "Actinium has no stable isotope, so this crystal is radioactive.", "The gap of a halide in r²SCAN+rVV10 is typically 25 to 35% too narrow, by our tests."], "values": {"formation_energy_eV_per_atom": -1.885, "energy_above_hull_meV_per_atom": 67, "cohesive_energy_eV_per_atom": 3.58, "band_gap_eV": 3.42, "gap_is_direct": false, "least_direct_gap_eV": 3.46, "density_g_per_cm3": 4.33, "volume_Å3_per_atom": 41.74, "magnetic_order": "none", "formation_energy_with_spin_orbit_eV_per_atom": -1.88, "band_gap_with_spin_orbit_eV": 3.35, "least_direct_gap_with_spin_orbit_eV": 3.38, "dimensions_of_bonding": 3, "is_polar": false, "nearest_neighbours_Å": {"Ac–Br": 3.02, "In–Br": 3.19, "Cs–Br": 3.61}, "neighbours": {"Cs": "9 Br at 3.61 to 4.46 Å", "In": "6 Br (2 at 3.19, 2 at 3.22 and 2 at 3.28 Å) [InBr₆ octahedron, angles 81 to 99°]", "Ac": "6 Br (2 at 3.02 and 4 at 3.03 Å) [AcBr₆ octahedron, angles 87 to 93°]", "Br1": "1 Ac at 3.03 Å, 1 In at 3.28 Å and 3 Cs (1 at 3.61, 1 at 3.82 and 1 at 3.97 Å)", "Br2": "1 Ac at 3.03 Å, 1 In at 3.22 Å and 3 Cs (1 at 3.63, 1 at 3.86 and 1 at 4.08 Å)", "Br3": "1 Ac at 3.02 Å, 1 In at 3.19 Å and 3 Cs (2 at 3.61 and 1 at 4.46 Å)"}, "lowest_mixture_of_other_formulas": [{"formula": "Cs2AcBr5", "space_group": "Pnma", "share_of_atoms": 0.8, "formation_energy_eV_per_atom": -2.255, "structure_is_by_analogy": true}, {"formula": "InBr", "space_group": "Cmcm", "share_of_atoms": 0.2, "formation_energy_eV_per_atom": -0.741, "structure_is_from": "the Materials Project"}], "energy_above_that_mixture_meV_per_atom": 67}, "structure": {"cell": {"a": 7.78, "b": 8.98, "c": 14.005, "beta": 121.44}, "sites": [["Cs", "4e", 0.2078, 0.0913, 0.7536], ["In", "2a", 0, 0, 0], ["Ac", "2d", 0.5, 0, 0.5], ["Br", "4e", 0.1297, 0.1725, 0.4548], ["Br", "4e", 0.2864, 0.7028, 0.4505], ["Br", "4e", 0.3569, 0.0277, 0.2548]], "relaxed_in": "r²SCAN+rVV10", "before_relaxation": {"source": "a calculated one from the Alexandria database", "space_group": "P2_1/c", "cell": {"a": 8.446, "b": 8.898, "c": 14.657, "beta": 124.17}, "sites": [["Cs", "4e", 0.2232, 0.0686, 0.7473], ["In", "2a", 0, 0, 0], ["Ac", "2d", 0.5, 0, 0.5], ["Br", "4e", 0.1612, 0.1902, 0.4514], ["Br", "4e", 0.259, 0.7166, 0.4451], ["Br", "4e", 0.3622, 0.0337, 0.2598]]}}, "notes_on_the_results": {"notes": ["DFT reaches this structure both by itself and after a learned potential has taken the relaxation's first steps. No distortion of lower symmetry was looked for, except any that an order of spins or orbitals brings, so the crystal may be unstable against one.", "Through its 6 Br, In shares corners with 6 Ac. Through its 6 Br, Ac shares corners with 6 In. That count leaves out Cs.", "No moments survive from a start with parallel spins.", "The band gap is indirect, from the zone-boundary point k = (0, 0.5, 0.5) to the zone-boundary point k = (0.5, 0, 0). The least direct gap lies at the zone-boundary point k = (0.5, 0, 0). Here k is in the reciprocal axes of the conventional cell."]}, "run_times": {"relaxation_and_ground_state": ["The learned potential PET-MAD, first guess at the structure, which DFT may not use (20 atoms): 19 s on 4 vCPUs (AMD EPYC).", "r²SCAN+rVV10 single point, 2 runs (20 atoms, 12 k-points, spin-polarised): 49 to 80 s each on 16 vCPUs (Intel Xeon).", "r²SCAN+rVV10 single point (20 atoms, 8 k-points): 74 s on 4 vCPUs (Intel Xeon).", "r²SCAN+rVV10 relaxation, 4 runs (20 atoms): from 83 s (48 k-points, 2 steps) to 6.2 min (12 k-points, 21 steps) on 16 vCPUs (Intel Xeon), summing to 14 min.", "r²SCAN+rVV10 single point with band energies, 2 runs (20 atoms, 12 k-points): 75 s (bands at 31 k-points) and 83 s (bands at 55 k-points) on 16 vCPUs (Intel Xeon).", "r²SCAN+rVV10+SOC single point with band energies (20 atoms, 8 k-points, bands at 9 k-points): 3.7 min on 16 vCPUs (Intel Xeon).", "Together these used 6.0 vCPU-hours."]}}